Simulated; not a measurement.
{"formula": "Ta5Mn", "space_group": "P4/mmm", "property": "Bader charges", "method": {"name": "r²SCAN, with Bader's analysis of the density", "program": "our DFT code", "known_error": "In our tests on over 100 crystals, our DFT code's and VASP's mean charges of an element differed by 0.01 e in the median, and by about 0.3 e at most, in perchlorates, where our DFT code's match a calculation with all the electrons."}, "notes": ["Sites are numbered by element in the order of the structure's list, and are given only where an element's atoms differ by 0.05 e or more.", "A Bader charge is not an oxidation state: in a salt it's usually smaller, and in an alloy it also counts how the atoms share the space.", "Our own script averages the atoms' charges, and gives any maximum of the density on a bond between two like atoms of a non-metal or metalloid to those atoms.", "Electrons between the atoms, as in an electride, count as an atom's unless the density has a maximum there.", "The values leave out spin–orbit coupling."], "values": {"mean_charges_e": {"Ta": 0.13, "Mn": -0.67}, "charges_of_unlike_sites_e": {"Ta1": -0.02, "Ta2": 0.34, "Ta3": 0.01}, "mean_basin_volumes_Å3": {"Ta": 17.2, "Mn": 14.7}}, "structure": {"cell": {"a": 3.18, "c": 9.949}, "sites": [["Ta", "1a", 0, 0, 0], ["Ta", "2g", 0, 0, 0.3507], ["Ta", "2h", 0.5, 0.5, 0.1721], ["Mn", "1d", 0.5, 0.5, 0.5]], "relaxed_in": "r²SCAN", "starting_structure": "a calculated one from the Alexandria database"}, "ground_state": {"method": "r²SCAN", "program": "our DFT code", "energy_above_hull_meV_per_atom": 52, "magnetic_order": "none"}, "run_times": {"this_property": ["Our DFT code, r²SCAN single point with Bader charges (6 atoms, 864 k-points): 28 s on 4 vCPUs (AMD EPYC)."]}}